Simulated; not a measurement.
{"material": "amorphous Sc₀.₉Si₀.₁O₁.₅₅ on Si₃Ge", "family": "amorphous insulators on silicon, germanium and other cubic channels", "design": {"channel": "Si3Ge", "host": "Sc", "guest": "Si", "share": 0.1, "nitrogen": 0}, "what": "band alignment of amorphous Sc₀.₉Si₀.₁O₁.₅₅ and Si₃Ge(001), as the mean of 10 stacks", "method": "A stack is periodic, with two abrupt interfaces on Si₃Ge(001), and has no native oxide, interlayer or hydrogen. No fixed charge is added. The insulator has just enough extra anions to take the electrons of the faces' cut bonds. The channel is an unstrained, ordered cell of eight atoms, and not a random alloy. The insulator was melted and quenched between the faces by the learned potential PET-MAD, with every mass set to 25 u, under restraints that keep the channel whole, its back bonds free of anions, the anions apart and the film unpolarised. Then r²SCAN relaxed it for up to about eight steps at one k-point, with the channel's inner planes held, and lined up the two sides by the potentials at their atoms. The insulator's edges are medians over 6 cells of the glass alone, which PET-MAD quenched and r²SCAN relaxed. They are from PBE0 with 1/ε∞ of exact exchange, in one snapshot of PET-MAD's zero-point and 300 K vibrations. The channel's edges are HSE06's at r²SCAN's lattice, with the valence edge raised as spin–orbit coupling raises r²SCAN's. The code is our DFT code, but for the channel's lattice and spin–orbit shift and the glass's ε∞, which are VASP's. VASP is version 6.6.1, in our patched build r9 for the channel, and our patched build r10 for the permittivity. Stacks and cells of the glass are tested by their structures, with limits of our own, and those that fail are left out of the means. A stack fails if no chain of bonds leads through its insulator, if it holds a molecule of N₂, or if it partly crystallised. A cell of the glass fails for either of the last two reasons, and also counts as partly crystallised if neighbouring cations' bond-order vectors q₆ overlap by over 0.5 on average. One with a bond between two anions is also run in r²SCAN on 2×2×2 k-points, and fails unless it has a gap of at least 0.5 eV there. Any that fail several tests are counted under only one. The method's own check against measurements was made without these tests. In 1 of the 6 cells of the glass that count, the conduction edge passes over a different number of empty levels in the snapshot than at rest, so its shift with the vibrations is partly a change of level. PET-MAD gives forces in two ways, as the gradient of its energy and by a quicker direct prediction, which needn't agree with it. The glass alone was quenched with the gradient. The stacks, and the glasses in the method's own check against measurements, were quenched with the direct forces. On average, the middles of the stacks' films are 92% as dense as the glass. The optical permittivity is from r²SCAN in VASP.", "check_against_measurements": {"summary": "This method failed its check, against internal photoemission from one group on 12 channels and photoemission from seven groups on silicon. Between channels, a change in the insulator's conduction edge over the channel's valence edge was 0.68 eV off (root mean square), where 0.5 was allowed and predicting no change gives 0.70. A change of insulator was 0.69 eV off for electrons, against 0.64, and 0.87 for holes, against 0.92. Without silica, both were about twice as far off as predicting no change. Against internal photoemission, the conduction edges of insulators other than silica lay 0.5 eV too low on silicon, on average, and 0.5 eV too high on germanium. Barriers for holes were 0.7 eV too high on average, and Al₂O₃'s and HfO₂'s on silicon 0.9 to 2.3 eV too high. Nine of the alloy channels weren't compared, SiGe among them. The channel's gap, which the barrier for electrons subtracts, is unchecked, as are the density, the permittivity and the bonds.", "properties": {}}, "caveats": ["The potential feels no long-range field, and it sets where the ions near the interface end up, and so the interface's dipole. Melting eight pairs again in r²SCAN moved their mean barriers by up to 0.7 eV, and the standard errors leave that out.", "A stack has a gap if r²SCAN gives it over 0.3 eV at its one k-point. The others are averaged in, and the mean is unsound if they are the majority.", "By our own rule, a cell is partly crystallised if its cations' strongest Bragg peak is over half a perfect crystal's. Glassy ones have 0.15 to 0.4 of it, and some lie between.", "The hybrid's gaps of these glasses can miss those of real films by about 2 eV either way. Silica's is 9.9 eV against a measured 8.9 (Afanas'ev and Stesmans, 2000)."], "against_photoemission": "This very pair wasn't compared. In the check's Sc₂O₃ on Si, the insulator's conduction edge over the channel's valence edge is 0.33 eV below one group's measured value, and the barrier for holes is 0.51 eV above what follows from that group's gap of the insulator. This design may miss by another amount.", "percent_of_stacks_with_a_gap": 100.0, "channel_gap_ev": 0.915, "values": {"electron_barrier_ev": 2.052, "hole_barrier_ev": 3.074, "insulator_gap_ev": 6.042, "density_g_cm3": 3.573, "optical_permittivity": 3.965}, "standard_errors_of_sampling": {"electron_barrier_ev": 0.119, "hole_barrier_ev": 0.126, "insulator_gap_ev": 0.071, "density_g_cm3": 0.018, "optical_permittivity": 0.026}, "standard_deviation_between_stacks_ev": 0.356, "with_the_glass_edges_from": {"r2scan": {"electron_barrier_ev": 1.237, "hole_barrier_ev": 2.134}, "hse06": {"electron_barrier_ev": 1.752, "hole_barrier_ev": 2.801}, "dielectric_dependent_pbe0_at_rest": {"electron_barrier_ev": 2.128, "hole_barrier_ev": 3.209}}, "tests_of_the_structures": {"stacks": {"calculated": 10, "passed": 10}, "cells_of_the_glass": {"calculated": 6, "passed": 6}}, "definitions": "The barrier for holes is the channel's valence edge less the insulator's, and that for electrons is the insulator's conduction edge less the channel's. By our own rule, the glass's valence edge passes over one filled level for every 20 anions, which in oxides usually puts it 0.2 to 0.7 eV under the highest, and with nitrogen can put it further. Its conduction edge passes over up to as many empty levels that are spread over fewer than ten atoms.", "run_times": ["r²SCAN and HSE06 on the channel's crystal in our DFT code (8 atoms): 120 s on 16 vCPUs (Intel Xeon).", "melt and quench of the insulator on the channel with PET-MAD, 10 runs (229 atoms): 1,013 to 1,483 s each on 16 vCPUs (AMD EPYC, Intel Xeon).", "r²SCAN relaxation of the stack in our DFT code, 10 runs (229 atoms): 141 to 618 s each on 16 vCPUs (AMD EPYC, Intel Xeon).", "melt, quench and vibrations of the glass with PET-MAD, on its energy's gradient, 6 runs (107 atoms): 3,267 to 3,553 s each on 4 vCPUs (AMD EPYC).", "r²SCAN relaxation of the glass in our DFT code, 6 runs (107 atoms): 120 to 359 s each on 16 vCPUs (AMD EPYC, Intel Xeon).", "levels of the glass in our DFT code, once with HSE06 and twice with dielectric-dependent PBE0, 6 runs (107 atoms): 250 to 1,252 s each on 16 vCPUs (AMD EPYC, Intel Xeon)."]}